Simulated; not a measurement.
{"formula": "Cr4AlB6", "space_group": "Cmmm", "property": "electric field gradients and quadrupole couplings", "method": {"name": "r²SCAN", "program": "dft", "known_error": "In our tests on 74 crystals, none a known magnet or with a U, 83 quadrupole couplings lay typically 10% from the measured ones, but small ones can be far off, and in four salts with nearly degenerate d orbitals Fe's Mössbauer splittings were mostly 1.6 to 3 times too large."}, "notes": ["The gradients are for atoms at rest. Vzz is the tensor's principal value of largest size. A coupling is the size of eQVzz/h, for the isotope's tabulated quadrupole moment Q (Stone, IAEA, INDC(NDS)-0833, 2021). A site's number counts its element's sites in the structure's order.", "The gradients are those of the magnetic state, whose order, uneven filling of the orbitals or slight distortion can give a site a gradient or an asymmetry that the structure's symmetry forbids. Where it makes a site's atoms differ, the largest is given. An NQR line leaves out the hyperfine field of that order, which would split it.", "The remaining notes are on the crystal's structure and ground state.", "r²SCAN can give a metal moments that are too large, or that the real one lacks, and can choose the wrong order."], "caution": "Some of these results are doubtful; see the notes after them.", "structure": {"cell": {"a": 2.948, "b": 21.14, "c": 2.996}, "sites": [["Cr", "4i", 0, 0.0764, 0], ["Cr", "4i", 0, 0.3123, 0], ["Al", "2c", 0.5, 0, 0.5], ["B", "4j", 0, 0.1483, 0.5], ["B", "4j", 0, 0.2297, 0.5], ["B", "4j", 0, 0.3951, 0.5]], "relaxed_in": "r²SCAN", "starting_structure": "a calculated one from the Materials Cloud three-dimensional crystals database, as copied in the data set Massive Atomic Diversity"}, "values": {"sites": {"Cr1": {"Vzz_1e21_V_per_m2": -0.26, "asymmetry": 0.19, "isotope": "53Cr", "quadrupole_coupling_size_MHz": 0.926, "highest_NQR_line_MHz": 0.466}, "Cr2": {"Vzz_1e21_V_per_m2": 1.2, "asymmetry": 0.68, "isotope": "53Cr", "quadrupole_coupling_size_MHz": 4.34, "highest_NQR_line_MHz": 2.33}, "Al": {"Vzz_1e21_V_per_m2": -1.1, "asymmetry": 0.23, "Vzz_axis": "along b (towards a neighbouring B)", "isotope": "27Al", "quadrupole_coupling_size_MHz": 3.88, "highest_NQR_line_MHz": 1.15}, "B1": {"Vzz_1e21_V_per_m2": -0.16, "asymmetry": 0.92, "isotope": "11B", "quadrupole_coupling_size_MHz": 0.158, "highest_NQR_line_MHz": 0.089}, "B2": {"Vzz_1e21_V_per_m2": 0.47, "asymmetry": 0.35, "isotope": "11B", "quadrupole_coupling_size_MHz": 0.463, "highest_NQR_line_MHz": 0.236}, "B3": {"Vzz_1e21_V_per_m2": 0.42, "asymmetry": 0.58, "isotope": "11B", "quadrupole_coupling_size_MHz": 0.411, "highest_NQR_line_MHz": 0.217}}}, "ground_state": {"method": "r²SCAN", "program": "dft", "energy_above_hull_meV_per_atom": 0, "magnetic_order": "ferrimagnetic"}, "notes_on_the_results": {"notes": ["By Löwdin's projections, Al's p orbital along the axis of Vzz holds 0.65 electrons, and the two across it 0.74 each on average. These counts move charge from anions to cations, so they compare only between sites with like neighbours, and to about 0.03 electron. So small an imbalance says little about the gradient.", "At Cr1, Cr2, B1, B2 and B3, a coarser mesh of k-points may change the gradient by up to a quarter, or by 0.04 × 10²¹ V/m² where it is small.", "Where the asymmetry is near 1, Vzz's sign and axis say little."]}, "run_times": {"this_property": ["r²SCAN single point with electric field gradients, 2 runs (11 atoms, spin-polarised): 17 s (1,040 k-points) and 33 s (2,625 k-points) on 16 vCPUs (AMD EPYC).", "r²SCAN single point (11 atoms, 1,040 k-points, spin-polarised): 19 s on 16 vCPUs (AMD EPYC).", "Together these used 18 vCPU-minutes."]}}